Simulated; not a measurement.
{"formula": "Mg2ZnO3", "space_group": "Cmc2_1", "property": "lattice thermal conductivity", "of": {"temperature_K": 600}, "method": {"name": "the phonons' Boltzmann equation with three-phonon, four-phonon and isotope scattering, and wave-like tunnelling between branches, on forces from r²SCAN", "program": "The DFT code, phono3py 4.13 and FourPhonon 1.3, with our own scripts for the force constants", "known_error": "In our test of r²SCAN near 300 K on 44 crystals that are bonded in three dimensions, it lay typically 13% above single crystals' measured values and 50% above polycrystals', and one in ten was off by a factor of 2."}, "notes": ["Mg and Zn are ordered here on sites with like surroundings, over which a real sample may mix them at random. The conductivity is the ordered model's. Scattering by disorder is left out, so the disordered alloy's may be several times lower, above all where it mixes unlike masses.", "The conductivity is a mean over directions, for the perfect lattice as it is at 0 K, whether or not that survives to this temperature.", "The force constants were fitted to the forces in 118 randomly displaced supercells, with Born charges found by perturbation theory with r²SCAN.", "The strongest bonds set the cubic forces' share, which says little of a loosely held atom.", "The carriers' medians are weighted by the heat that each mode carries, and that of the free path needn't be the product of the other two. These medians follow whichever modes still carry the heat, so more scattering can raise them.", "Branches are counted from the lowest at each wavevector.", "The phonons' mesh has 810 wavevectors, and a listed mode's share of the heat is that of all its equivalent wavevectors together. The modes nearest Γ also stand for the longer waves that the mesh misses, so their shares, and those of the lowest frequencies, depend on the mesh.", "Tunnelling between branches is in the conductivity, and is left out of the shares of the heat and of the medians.", "The grains' walls are taken to scatter every phonon. The values by axis within one grain have the bulk crystal's tunnelling.", "An element's sites are numbered in the order in which the structure lists them.", "Wavevectors q are in the reciprocal axes of the conventional cell.", "The remaining notes are on the crystal's structure and ground state.", "The gap in r²SCAN is typically 20 to 30% too narrow, by our tests."], "caution": "The crystal's structure or ground state is in some doubt; see the notes after the results.", "structure": {"cell": {"a": 9.781, "b": 5.645, "c": 5.131}, "sites": [["Mg", "8b", 0.1663, 0.168, 0], ["Zn", "4a", 0, 0.3324, 0.4979], ["O", "4a", 0, 0.3329, 0.8865], ["O", "8b", 0.1677, 0.1648, 0.3856]], "relaxed_in": "r²SCAN", "starting_structure": "a calculated one from the Alexandria database"}, "values": {"conductivity_W_per_m_K": 13, "conductivity_by_axis_W_per_m_K": {"a": 12, "b": 12, "c": 16}, "isotopically_pure_conductivity_W_per_m_K": 14, "conductivity_in_100_nm_grains_W_per_m_K": 8.7, "conductivity_by_axis_within_one_100_nm_grain_W_per_m_K": {"a": 7.1, "b": 7.4, "c": 12}, "frequency_below_which_heat_is_carried_in_100_nm_grains_cm-1": {"50%": 108, "90%": 284}, "percent_of_heat_by_the_lowest_three_branches_in_100_nm_grains": 57, "lattice_thermal_diffusivity_mm2_per_s": 4.1, "isochoric_heat_capacity_MJ_per_m3_K": 3.24, "heat_carriers": {"median_free_path_nm": 44, "median_speed_km_per_s": 3.5, "median_lifetime_ps": 11, "percent_of_heat_capacity_that_carries_half_the_heat": 1.2}, "frequency_below_which_heat_is_carried_cm-1": {"50%": 84, "90%": 245}, "percent_of_heat_by_frequency_cm-1": {"0 to 50": 24, "50 to 100": 36, "100 to 150": 15, "150 to 200": 8, "200 to 250": 8, "250 to 300": 4, "300 to 350": 1, "over 350": 4}, "percent_of_heat_by_branch": {"1": 25, "2": 25, "3": 21, "4": 2, "5": 2, "6": 1, "7 to 36": 24}, "modes_that_carry_the_most_heat": [{"branch": 3, "at": "q = (0, 1/9, 0)", "equivalent_wavevectors": 2, "frequency_cm-1": 47, "speed_km_per_s": 7.1, "lifetime_ps": 50, "percent_of_heat": 2.5}, {"branch": 3, "at": "q = (1/5, 0, 0)", "equivalent_wavevectors": 2, "frequency_cm-1": 49, "speed_km_per_s": 7.1, "lifetime_ps": 46, "percent_of_heat": 2.4}, {"branch": 3, "at": "q = (1/5, 1/9, 1/9)", "equivalent_wavevectors": 8, "frequency_cm-1": 84, "speed_km_per_s": 6.7, "lifetime_ps": 14, "percent_of_heat": 2.1}, {"branch": 3, "at": "q = (1/5, 1/9, 0)", "equivalent_wavevectors": 4, "frequency_cm-1": 68, "speed_km_per_s": 6.9, "lifetime_ps": 24, "percent_of_heat": 2.0}, {"branch": 3, "at": "q = (1/5, 0, 1/9)", "equivalent_wavevectors": 4, "frequency_cm-1": 69, "speed_km_per_s": 6.8, "lifetime_ps": 22, "percent_of_heat": 1.8}, {"branch": 2, "at": "q = (1/5, 1/9, 1/9)", "equivalent_wavevectors": 8, "frequency_cm-1": 42, "speed_km_per_s": 3.5, "lifetime_ps": 44, "percent_of_heat": 1.8}, {"branch": 3, "at": "q = (0, 1/9, 1/9)", "equivalent_wavevectors": 4, "frequency_cm-1": 67, "speed_km_per_s": 6.8, "lifetime_ps": 20, "percent_of_heat": 1.7}, {"branch": 2, "at": "q = (1/5, 0, 0)", "equivalent_wavevectors": 2, "frequency_cm-1": 27, "speed_km_per_s": 3.9, "lifetime_ps": 94, "percent_of_heat": 1.5}], "heat_capacity_weighted_anharmonic_linewidth_percent_of_frequency": 1.7, "cubic_forces_at_classical_thermal_displacements_percent_of_harmonic": 27, "four_phonon_percent_of_heat_carrying_phonons_scattering": 10, "tunnelling_percent_of_conductivity": 3}, "ground_state": {"method": "r²SCAN", "program": "dft", "energy_above_hull_meV_per_atom": 72, "magnetic_order": "none"}, "notes_on_the_results": {"notes": ["The conductivity would be 12% higher without four-phonon scattering, and 2% lower in the relaxation-time approximation.", "Our own correction for the longest sound waves, which phono3py's mesh samples poorly, gives 11% of the conductivity.", "Tunnelling isn't calculated again for the mean values without four-phonon scattering, with one isotope of each element and in grains, but is held at 0.45 W/(m K).", "By the fitted force constants, the lowest optical mode at Γ is 133 cm⁻¹, moving the atoms mostly along a, with 69% of its kinetic energy on Zn, 17% on O (13% on O2) and 14% on Mg; and the lowest mode of the waves that double the cell, at q = (0, 0, 1/2), is 101 cm⁻¹, moving the atoms mostly along b, with 60% of its kinetic energy on Zn, 22% on O (13% on O2) and 18% on Mg.", "A separate calculation of its harmonic spectrum, by frozen waves, found no imaginary mode at its own wavevectors.", "The remaining notes are on the crystal's structure and ground state.", "Another structure of this formula, one from the Materials Project in space group P-3m1, lies 38 meV per atom below the crystal."]}, "run_times": {"this_property": ["Drawing of randomly displaced supercells: 1 s on 4 vCPUs (AMD EPYC).", "r²SCAN single point, 86 runs: from 10 s (36 atoms, 12 k-points) to 31 s (60 atoms, 6 k-points) on 4 vCPUs (AMD EPYC), summing to 28 min.", "r²SCAN single point, 36 runs: from 10 s (48 atoms, 12 k-points) to 18 s (60 atoms, 9 k-points) on 16 vCPUs (AMD EPYC), summing to 7.0 min.", "r²SCAN DFPT permittivity and Born charges with their ground state (12 atoms, 72 k-points, further k-points of its own for the field's response): 10 s on 16 vCPUs (AMD EPYC).", "phono3py and FourPhonon, phonon Boltzmann transport with three-phonon scattering and randomly sampled four-phonon processes, after a fit of force constants to given forces (12 atoms, 810 three-phonon q-points): 4.7 min on 16 vCPUs (AMD EPYC).", "Together these used 5.0 vCPU-hours."]}}